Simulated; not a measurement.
{"material": "amorphous Ge₀.₅Si₀.₅O₁.₂₂N₀.₅₂ on 4H-SiC", "family": "amorphous insulators on GaN and silicon carbide", "design": {"channel": "4H-SiC", "host": "Si", "guest": "Ge", "share": 0.5, "nitrogen": 0.3}, "what": "one cell of amorphous Ge₀.₅Si₀.₅O₁.₂₂N₀.₅₂", "formula": "Ge21N22O51Si21", "method": "Quenched from the melt with the learned potential PET-MAD, which also gave the vibrations, and relaxed with its cell in r²SCAN (our DFT code). The gap with vibrations is from one snapshot, so its difference from the gap at rest is noisy. A gap is at Γ. It passes over one filled level for every 20 anions, and up to as many empty ones that are spread over fewer than ten atoms. The optical permittivity is from r²SCAN in VASP.", "check_against_measurements": {"summary": "Barriers for holes were compared with 18 photoemission values from three groups, mostly of simple oxides on GaN. A change of insulator within one group's values was 0.63 eV off, against 1.03 eV for predicting no change, but among the metal oxides alone it was hardly better than predicting no change. Barriers for electrons failed the same check (1.6 eV off, no better than no change), and oxynitrides, the interface's own dipole and the other properties are unchecked.", "properties": {"barrier for holes": {"bar": "missed, with an error in a change of 0.63 eV, where 0.5 was allowed and predicting no change gives 1.03", "least_change_taken_as_resolved": "0.65 eV"}}, "failed": {"barrier for electrons": "an error in a change of 1.63 eV, against a bar of 0.50 and 1.60 for predicting no change"}}, "known_limit": "Against 12 measured cases on GaN and SiC, ten of this method's conduction edges were within about 0.8 eV, as often high as low. MgO's was about 3 eV too low, and that of an oxide of Al and Ti 1.5 eV too high. So a change in the barrier for electrons between insulators was no better than predicting none.", "caveats": ["By our own rule, a cell is partly crystallised if its cations' strongest Bragg peak is over half a perfect crystal's. Glassy ones have 0.15 to 0.4 of it, and some lie between.", "The hybrid's gaps of these glasses can miss those of real films by about 2 eV either way. Silica's is 9.9 eV against a measured 8.9 (Afanas'ev and Stesmans, 2000), and MgO's barriers on GaN are 2.3 eV for holes and 0.1 for electrons, against a measured 1.2 and 2.8 (Supardan and colleagues, 2019)."], "quench_ps": 14.1, "partly_crystallised": false, "density_g_cm3": 3.198, "optical_permittivity_zz": 2.786, "gap_ev": {"r2scan": 3.329, "hse06": 4.334, "dielectric_dependent_pbe0": 6.084, "dielectric_dependent_pbe0_with_vibrations": 5.772}, "cations": {"Ge": {"anions_around": 4.0, "median_bond_angstrom": 1.81}, "Si": {"anions_around": 4.0, "median_bond_angstrom": 1.644}}, "largest_force_left_ev_angstrom": 0.026, "structure_from_learned_potential": {"lattice_angstrom": [[11.962, 0.0, 0.0], [0.0, 11.962, 0.0], [0.0, 0.0, 11.962]], "sites_fractional": [["N", 0.2071, 0.7847, 0.6153], ["Ge", 0.2698, 0.1413, 0.7705], ["N", 0.7448, 0.3969, 0.0771], ["N", 0.2684, 0.4761, 0.6739], ["Ge", 0.3347, 0.3493, 0.6208], ["O", 0.5314, 0.1031, 0.5894], ["Si", 0.8607, 0.7719, 0.0454], ["Si", 0.0653, 0.464, 0.9456], ["Si", 0.3353, 0.5397, 0.784], ["O", 0.5235, 0.8806, 0.6881], ["O", 0.5119, 0.5345, 0.5394], ["Ge", 0.0656, 0.6462, 0.1498], ["O", 0.5942, 0.2875, 0.481], ["Si", 0.5185, 0.2237, 0.1696], ["O", 0.9111, 0.7378, 0.594], ["O", 0.9352, 0.4874, 0.9245], ["Ge", 0.1597, 0.7061, 0.7363], ["Si", 0.5606, 0.5672, 0.6598], ["N", 0.4708, 0.3111, 0.6765], ["Si", 0.9307, 0.6924, 0.4653], ["N", 0.9464, 0.9206, 0.7392], ["N", 0.3297, 0.0066, 0.7399], ["O", 0.2302, 0.0972, 0.0112], ["O", 0.1896, 0.6784, 0.2218], ["O", 0.6563, 0.7504, 0.2294], ["Si", 0.106, 0.088, 0.948], ["O", 0.826, 0.7522, 0.3965], ["N", 0.5242, 0.3674, 0.1488], ["Si", 0.0409, 0.1396, 0.1594], ["N", 0.5653, 0.7936, 0.4456], ["O", 0.5608, 0.5842, 0.1223], ["Si", 0.9213, 0.2617, 0.3351], ["N", 0.2653, 0.8369, 0.3742], ["O", 0.9469, 0.1505, 0.4044], ["O", 0.0283, 0.1681, 0.0253], ["O", 0.363, 0.949, 0.5348], ["O", 0.1412, 0.5136, 0.4805], ["Ge", 0.8444, 0.5073, 0.0429], ["Si", 0.2668, 0.1873, 0.1111], ["N", 0.233, 0.2416, 0.6606], ["O", 0.3484, 0.3794, 0.4762], ["Ge", 0.4255, 0.8429, 0.3673], ["Si", 0.2748, 0.3441, 0.924], ["N", 0.1245, 0.5338, 0.0498], ["Ge", 0.8665, 0.0953, 0.5096], ["Ge", 0.2035, 0.7329, 0.4666], ["Si", 0.6782, 0.6319, 0.1713], ["O", 0.4671, 0.5102, 0.3182], ["O", 0.9489, 0.222, 0.2091], ["O", 0.0982, 0.7832, 0.8389], ["N", 0.9714, 0.5615, 0.2378], ["Ge", 0.6961, 0.807, 0.3572], ["O", 0.932, 0.5593, 0.455], ["O", 0.0596, 0.7311, 0.4253], ["Si", 0.9938, 0.8656, 0.8624], ["Ge", 0.7808, 0.4183, 0.2307], ["O", 0.9412, 0.1424, 0.6384], ["O", 0.3514, 0.5252, 0.1328], ["O", 0.4599, 0.576, 0.7505], ["O", 0.7103, 0.9513, 0.3323], ["Ge", 0.0455, 0.493, 0.3649], ["Ge", 0.4003, 0.5146, 0.4466], ["O", 0.7349, 0.875, 0.6192], ["Ge", 0.2452, 0.9311, 0.6244], ["Si", 0.0003, 0.0177, 0.6465], ["N", 0.2579, 0.3241, 0.0638], ["N", 0.1174, 0.1354, 0.8126], ["N", 0.7853, 0.6477, 0.0678], ["O", 0.1983, 0.8763, 0.1425], ["O", 0.7134, 0.5426, 0.2696], ["O", 0.1307, 0.018, 0.6105], ["Si", 0.5684, 0.2325, 0.603], ["O", 0.6321, 0.68, 0.6556], ["Si", 0.2617, 0.7944, 0.2328], ["Ge", 0.1046, 0.2785, 0.7434], ["N", 0.5916, 0.1693, 0.2834], ["O", 0.3211, 0.6381, 0.4571], ["O", 0.3987, 0.784, 0.226], ["O", 0.0685, 0.5981, 0.6997], ["O", 0.3472, 0.4534, 0.8895], ["Ge", 0.4514, 0.9977, 0.6448], ["N", 0.9221, 0.9588, 0.5348], ["Ge", 0.6776, 0.9562, 0.0135], ["Ge", 0.5893, 0.3565, 0.7675], ["O", 0.7314, 0.1339, 0.4719], ["Ge", 0.5928, 0.0162, 0.2705], ["N", 0.7814, 0.3058, 0.3317], ["Ge", 0.6077, 0.8073, 0.5933], ["O", 0.3934, 0.1688, 0.1589], ["O", 0.5888, 0.3723, 0.9106], ["N", 0.1372, 0.3708, 0.8712], ["O", 0.2664, 0.6494, 0.8187], ["Si", 0.4731, 0.4976, 0.1837], ["O", 0.0233, 0.0052, 0.1756], ["O", 0.9973, 0.3576, 0.3844], ["Si", 0.8687, 0.8623, 0.6251], ["O", 0.333, 0.2332, 0.8707], ["O", 0.8907, 0.791, 0.9128], ["O", 0.1675, 0.1705, 0.203], ["N", 0.9953, 0.7758, 0.107], ["Si", 0.0703, 0.9014, 0.099], ["O", 0.6482, 0.4774, 0.712], ["N", 0.0556, 0.9534, 0.9615], ["Ge", 0.1222, 0.4865, 0.6216], ["O", 0.0329, 0.3727, 0.6572], ["O", 0.1726, 0.4449, 0.2767], ["Ge", 0.2249, 0.4531, 0.1435], ["O", 0.6652, 0.2463, 0.7011], ["O", 0.4669, 0.979, 0.3337], ["N", 0.9213, 0.4711, 0.1765], ["Si", 0.6736, 0.2271, 0.3873], ["O", 0.7868, 0.8769, 0.0863], ["O", 0.5883, 0.9836, 0.1287], ["Si", 0.6186, 0.3419, 0.0388], ["O", 0.6012, 0.2061, 0.0579]]}, "structure_after_r2scan": {"lattice_angstrom": [[11.68, -0.151, -0.316], [-0.151, 12.264, -0.284], [-0.316, -0.284, 11.759]], "sites_fractional": [["N", 0.2244, 0.774, 0.6162], ["Ge", 0.2574, 0.1363, 0.7625], ["N", 0.74, 0.3888, 0.0755], ["N", 0.257, 0.469, 0.6778], ["Ge", 0.3209, 0.3466, 0.6169], ["O", 0.5238, 0.1217, 0.5739], ["Si", 0.8548, 0.7604, 0.0345], ["Si", 0.0453, 0.4493, 0.9327], ["Si", 0.325, 0.531, 0.7966], ["O", 0.5761, 0.9285, 0.6867], ["O", 0.5066, 0.5325, 0.5531], ["Ge", 0.0663, 0.646, 0.1399], ["O", 0.5948, 0.2985, 0.4753], ["Si", 0.518, 0.2222, 0.168], ["O", 0.9589, 0.7678, 0.5768], ["O", 0.9119, 0.4725, 0.9104], ["Ge", 0.1661, 0.7061, 0.7359], ["Si", 0.5495, 0.5767, 0.6783], ["N", 0.4654, 0.3192, 0.6705], ["Si", 0.9453, 0.7016, 0.4522], ["N", 0.9523, 0.9229, 0.751], ["N", 0.3439, 0.0185, 0.7315], ["O", 0.2295, 0.0952, 0.0133], ["O", 0.2038, 0.6805, 0.1976], ["O", 0.6599, 0.7487, 0.2251], ["Si", 0.1026, 0.0685, 0.9496], ["O", 0.8372, 0.7607, 0.3869], ["N", 0.5238, 0.3618, 0.1502], ["Si", 0.0319, 0.1309, 0.1622], ["N", 0.5717, 0.7975, 0.4473], ["O", 0.5597, 0.5742, 0.1253], ["Si", 0.9289, 0.2723, 0.3406], ["N", 0.2736, 0.8295, 0.3773], ["O", 0.9648, 0.1842, 0.4328], ["O", 0.0204, 0.1487, 0.0243], ["O", 0.3846, 0.9276, 0.5417], ["O", 0.1485, 0.5382, 0.4819], ["Ge", 0.8343, 0.4989, 0.0361], ["Si", 0.2579, 0.19, 0.1149], ["N", 0.2167, 0.2354, 0.6524], ["O", 0.3327, 0.3799, 0.472], ["Ge", 0.4326, 0.8528, 0.3769], ["Si", 0.2524, 0.3347, 0.9205], ["N", 0.1144, 0.5257, 0.0369], ["Ge", 0.8793, 0.1175, 0.5218], ["Ge", 0.2162, 0.7223, 0.4619], ["Si", 0.6823, 0.6273, 0.1712], ["O", 0.4741, 0.4973, 0.3237], ["O", 0.9401, 0.2083, 0.2183], ["O", 0.1124, 0.7911, 0.8368], ["N", 0.9751, 0.5668, 0.23], ["Ge", 0.7013, 0.8128, 0.3597], ["O", 0.9358, 0.5707, 0.4512], ["O", 0.0726, 0.7227, 0.3972], ["Si", 0.9967, 0.8538, 0.866], ["Ge", 0.786, 0.4209, 0.2299], ["O", 0.9727, 0.1666, 0.6654], ["O", 0.352, 0.5172, 0.1295], ["O", 0.4574, 0.5524, 0.7737], ["O", 0.7165, 0.9531, 0.3371], ["Ge", 0.0518, 0.5088, 0.3571], ["Ge", 0.3975, 0.5082, 0.4457], ["O", 0.7578, 0.8268, 0.6104], ["Ge", 0.2579, 0.9209, 0.625], ["Si", 0.0245, 0.0297, 0.687], ["N", 0.2389, 0.319, 0.0626], ["N", 0.1148, 0.0901, 0.8073], ["N", 0.78, 0.6379, 0.0602], ["O", 0.1958, 0.8831, 0.1558], ["O", 0.7249, 0.5462, 0.2706], ["O", 0.1345, 0.996, 0.6064], ["Si", 0.5651, 0.2478, 0.596], ["O", 0.5805, 0.7049, 0.6844], ["Si", 0.2684, 0.7977, 0.231], ["Ge", 0.0776, 0.2791, 0.7057], ["N", 0.6, 0.1698, 0.2797], ["O", 0.3346, 0.6357, 0.444], ["O", 0.4079, 0.8009, 0.2248], ["O", 0.0635, 0.6008, 0.7021], ["O", 0.3211, 0.4472, 0.8992], ["Ge", 0.4683, 0.0137, 0.6431], ["N", 0.9184, 0.9913, 0.5644], ["Ge", 0.615, 0.8589, 0.047], ["Ge", 0.5875, 0.3758, 0.7649], ["O", 0.7419, 0.153, 0.4754], ["Ge", 0.596, 0.02, 0.2748], ["N", 0.7883, 0.3181, 0.3368], ["Ge", 0.6104, 0.8134, 0.6005], ["O", 0.3875, 0.174, 0.1665], ["O", 0.5732, 0.3732, 0.9093], ["N", 0.1093, 0.3505, 0.8564], ["O", 0.2695, 0.6464, 0.8251], ["Si", 0.4747, 0.4886, 0.1862], ["O", 0.0145, 0.0016, 0.1863], ["O", 0.0127, 0.3729, 0.3713], ["Si", 0.8871, 0.8714, 0.6237], ["O", 0.3182, 0.2313, 0.8681], ["O", 0.8956, 0.7692, 0.9028], ["O", 0.162, 0.171, 0.2078], ["N", 0.99, 0.7719, 0.1099], ["Si", 0.0633, 0.8982, 0.1111], ["O", 0.6518, 0.499, 0.7264], ["N", 0.0505, 0.9408, 0.974], ["Ge", 0.1138, 0.4955, 0.6152], ["O", 0.0206, 0.3824, 0.6237], ["O", 0.1831, 0.4652, 0.2774], ["Ge", 0.2186, 0.4536, 0.1376], ["O", 0.6677, 0.2706, 0.6972], ["O", 0.4761, 0.9875, 0.3506], ["N", 0.9237, 0.4699, 0.1681], ["Si", 0.6801, 0.2389, 0.3878], ["O", 0.7745, 0.8606, 0.0654], ["O", 0.5842, 0.9777, 0.1322], ["Si", 0.6085, 0.3348, 0.035], ["O", 0.5871, 0.2028, 0.0487]]}, "run_times": ["r²SCAN and HSE06 on the channel's crystal in our DFT code (8 atoms): 8 s on 16 vCPUs (Intel Xeon).", "melt, quench and vibrations of the glass with PET-MAD, 6 runs (115 atoms): 1,892 to 2,692 s each on 4 vCPUs (AMD EPYC).", "r²SCAN relaxation of the glass in our DFT code, 4 runs (115 atoms): 152 to 1,312 s each on 16 vCPUs (AMD EPYC, Intel Xeon).", "levels of the glass in our DFT code, once with HSE06 and twice with dielectric-dependent PBE0, 4 runs (115 atoms): 278 to 734 s each on 16 vCPUs (AMD EPYC, Intel Xeon).", "r²SCAN relaxation of the glass in our DFT code, with no result, 2 runs: 545 to 793 s each on 16 vCPUs (AMD EPYC, Intel Xeon).", "melt and quench of the insulator on the channel with PET-MAD, 10 runs (288 atoms): 739 to 2,581 s each on 16 vCPUs (AMD EPYC, Intel Xeon).", "r²SCAN relaxation of the stack in our DFT code, 10 runs (384 atoms): 263 to 826 s each on 16 vCPUs (AMD EPYC, Intel Xeon)."]}